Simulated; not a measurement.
{"formula": "CaTi2O5", "space_group": "C2", "property": "second-order optical susceptibility", "method": {"name": "r²SCAN perturbation theory to third order, for the electrons at low frequency with the ions held", "program": "The DFT code, with our own scripts for the figures over directions", "known_error": "In our tests on 17 crystals with gaps over 1.5 eV in r²SCAN, a main entry was typically 15% from the one measured with infrared light and at worst 3 times it, in NaNO₂, and small entries were far rougher."}, "notes": ["The response has local fields but no excitons, and keeps r²SCAN's own gap, which is about 2.5 eV on its k-mesh, though a mesh can miss the band edges.", "d is half of χ⁽²⁾, in Voigt's notation with x along a, y along b and z normal to both. Symmetry, and Kleinman's at low frequency, gives the entries that aren't listed, and all change sign in the inverted crystal.", "A powder's d is Kurtz and Perry's root mean square over orientations, which ignores phase matching. The largest d is a size, without its sign.", "Miller's ratio is the powder's d over the cube of the mean linear susceptibility.", "The remaining notes are on the crystal's structure and ground state.", "The gap in r²SCAN is typically 20 to 30% too narrow, by our tests."], "caution": "Some of these results are doubtful; see the notes after them.", "values": {"powder_d_pm_per_V": 5.41, "largest_d_with_pump_and_harmonic_polarised_alike_pm_per_V": 11.4, "light_polarised_for_that_d": "along b", "d_pm_per_V": {"d22": -11.4, "d16": -1.54, "d23": -1.24, "d14": 0.13}, "refractive_indices_for_light_polarised": {"at θ = 28° from z and φ = 180° from x": 2.143, "at θ = 62° from z and φ = 0° from x": 2.171, "along b": 2.309}, "miller_ratio_pm_per_V": 0.093}, "structure": {"cell": {"a": 16.836, "b": 3.795, "c": 9.074, "beta": 100.66}, "sites": [["Ca", "2a", 0, 0, 0], ["Ca", "4c", 0.1613, 0.9964, 0.5229], ["Ti", "4c", 0.0404, 0.5142, 0.7061], ["Ti", "4c", 0.1551, 0.494, 0.1916], ["Ti", "4c", 0.2075, 0.4923, 0.8706], ["O", "2b", 0, 0.494, 0.5], ["O", "4c", 0.0448, 0.993, 0.7195], ["O", "4c", 0.0447, 0.4928, 0.1776], ["O", "4c", 0.1135, 0.4931, 0.9359], ["O", "4c", 0.1568, 0.4947, 0.6751], ["O", "4c", 0.1696, 0.9937, 0.1654], ["O", "4c", 0.1956, 0.4951, 0.3889], ["O", "4c", 0.2376, 0.993, 0.8936]], "relaxed_in": "r²SCAN", "starting_structure": "a guess, made by putting other elements into another crystal's structure, and relaxing or resizing it with learned potentials"}, "ground_state": {"method": "r²SCAN", "program": "dft", "energy_above_hull_meV_per_atom": 44, "magnetic_order": "none"}, "notes_on_the_results": {"notes": ["A vibration at Γ is imaginary, at 82i cm⁻¹, so in r²SCAN the crystal would distort, unless zero-point motion or heat holds it. The values are for the structure as it stands.", "The remaining notes are on the crystal's structure and ground state.", "The crystal lies 44 meV per atom above another structure of this formula, one built by analogy with a form of CaGe₂O₅, in space group Pbam."]}, "run_times": {"this_property": ["r²SCAN DFPT Raman tensors and χ⁽²⁾ with their ground state (24 atoms, 32 k-points, 147-point k-mesh for the density and further k-points of its own for the field's response): 2.1 min on 16 vCPUs (AMD EPYC)."]}}